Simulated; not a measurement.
{"formula": "Rb2Ca2(SO4)3", "space_group": "P2_13", "property": "orbital make-up of the electronic states", "method": {"name": "r²SCAN, with Löwdin's projections of the states", "program": "our DFT code", "known_error": "In our tests on 61 crystals, our DFT code and VASP agreed within 0.05 eV on a centre and 1 point on a share nine times in ten, but another choice of orbitals often changes a share by 10 to 60% of itself, and typically moves a centre by 0.1 eV, or by 0.3 for an early metal's d and 0.7 for a metal's p."}, "notes": ["Our DFT code projects the states on free atoms' orbitals, made orthogonal by Löwdin's method, and our own script averages over energy, so counts and shares are approximate.", "A shell's centre is the mean energy of the middle 80% of its filled states, over all its element's atoms, and its marks are the means around their 10% and 90% points. Its count includes its share of the bonds, so a formally empty shell has one too.", "What a shell has below the lowest energy that is counted, as in the 2s bands of N, O and F, is left out, so its count can be short.", "Energies are from the valence-band top, and states are counted down to −12 eV, or −17 for Rb 4p. A shell may have gaps between its marks, so its centre is a mean and needn't be a level. Weight in a distant band can pull a mark far out, and the centre too.", "The shares of the highest filled and the lowest empty state are means over any states that are degenerate with them. Those within 0.3 eV can differ, since a flatter band nearby can outweigh that state.", "The empty d shell of Ca is projected on for the shares, and not for the counts.", "The d shell of Ca is wide enough to take in part of the neighbours' states, so its weight in the filled states can be too high.", "These states are calculated without spin–orbit coupling, which would split Rb 4p.", "The remaining notes are on the crystal's structure and ground state.", "The gap in r²SCAN is typically 20 to 30% too narrow, by our tests."], "caution": "Some of these results are doubtful; see the notes after them.", "structure": {"cell": {"a": 10.609}, "sites": [["Rb", "4a", 0.0499, 0.0499, 0.0499], ["Rb", "4a", 0.8153, 0.8153, 0.8153], ["Ca", "4a", 0.3309, 0.3309, 0.3309], ["Ca", "4a", 0.5915, 0.5915, 0.5915], ["S", "12b", 0.0105, 0.2237, 0.3754], ["O", "12b", -0.0001, 0.0927, 0.3285], ["O", "12b", 0.0102, 0.0675, 0.7401], ["O", "12b", 0.0371, 0.8113, 0.2219], ["O", "12b", 0.0935, 0.8573, 0.7533]], "relaxed_in": "r²SCAN", "starting_structure": "a measured one from the Crystallography Open Database"}, "values": {"filled_shells": {"Rb 4p": {"electrons_per_atom": 6.0, "centre_eV": -8.5, "lower_mark_eV": -8.8, "upper_mark_eV": -8.2}, "S 3p": {"electrons_per_atom": 1.2, "centre_eV": -5.83, "lower_mark_eV": -6.1, "upper_mark_eV": -4.0}, "O 2p": {"electrons_per_atom": 5.0, "centre_eV": -2.5, "lower_mark_eV": -6.3, "upper_mark_eV": -0.2}}, "shares_within_0.3_eV_of_the_valence_band_top_percent": {"O 2p": 98, "Ca 3d": 1, "the rest": 1}, "shares_within_0.3_eV_of_the_conduction_band_bottom_percent": {"Ca 3d": 2, "O 2p": 2, "the rest": 96}, "shares_of_the_highest_filled_state_percent": {"O 2p": 99, "the rest": 1}, "shares_of_the_lowest_empty_state_percent": {"Ca 3d": 1, "O 2p": 1, "the rest": 98}}, "ground_state": {"method": "r²SCAN", "program": "our DFT code", "energy_above_hull_meV_per_atom": 2, "magnetic_order": "none"}, "notes_on_the_results": {"notes": ["The highest energy at which Rb 4p holds most of the states is −8.31 eV, with no empty range between that and the next filled states.", "The rest of the states lies in shells that aren't named, such as most elements' outer s, or in no orbital, as between the atoms. At the conduction-band bottom it is so large that the named shells are a poor description. Most metals' empty p shells aren't projected on, so their neighbours' counts and shares take in part of that weight."]}, "run_times": {"this_property": ["Our DFT code, r²SCAN single point with density of states, 2 runs (76 atoms, 3×3×3 k-mesh, 6×6×6 k-mesh for the density of states): 6.8 to 11 min each on 16 vCPUs (Intel Xeon).", "Of these, the runs added for the analysis of the shells (methods run: r²SCAN) used 2.9 vCPU-hours.", "Of these, the runs added for the analysis of the band edges (methods run: r²SCAN) used 1.8 vCPU-hours.", "A calculation may also rest on runs that weren't added for it."]}}